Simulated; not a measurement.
{"formula": "MgCo2B2", "space_group": "Fddd", "property": "optical response and colour of a metal", "method": {"name": "r²SCAN", "program": "dft", "known_error": "In our tests on 21 metals, its reflectance near 633 nm missed the measured one by 4 percentage points in the median, but by 19 to 28 in copper, TiN and AuAl₂, and in an earlier test by 38 in VN."}, "notes": ["The spectrum is that of independent particles, without local fields or spin–orbit coupling. The free electrons' damping isn't calculated, but taken as 0.1 eV. The transitions between bands are smeared by 0.1 eV, and their lifetimes, which would smooth peaks and dips, are left out.", "A reflectance is a flat surface's at normal incidence, and the colour is that of its mirror reflection in daylight. They and ε are means over polarisations. The film is free-standing and has that mean ε, and the sunlight is AM1.5G. The sphere is far smaller than the wavelength, and a value for a range is a mean over photon energy. The dip is the lowest clear local minimum from 390 to 750 nm, and its place is only rough.", "The lowest plasmon is taken as the first energy at which ε₁ rises through zero with an ε₂ under 2, or under 5 if that zero is sharp. The strongest peak of energy loss can lie far higher. Over 8 eV ε₁ often grazes zero, so the plasmon can be many eV wide, and another zero could have counted. Its energy hasn't been tested against measurement.", "The remaining notes are on the crystal's structure and ground state.", "r²SCAN puts the magnetic metals Cr, Fe and Co too low in energy beside many of their compounds, so one that has been made can seem unstable, most of all where that element is among its competing phases."], "caution": "The crystal's structure or ground state is in some doubt; see the notes after the results.", "structure": {"origin_choice": 2, "cell": {"a": 5.097, "b": 8.277, "c": 10.219}, "sites": [["Mg", "8a", 0.125, 0.125, 0.125], ["Co", "16g", 0.125, 0.125, 0.5034], ["B", "16f", 0.125, 0.4404, 0.125]], "relaxed_in": "r²SCAN", "starting_structure": "a guess, made by putting other elements into a structure that a learned potential had relaxed, and scaling its cell"}, "values": {"unscreened_plasma_energy_of_free_electrons_eV": 1.7, "least_unscreened_plasma_energy_over_polarisations_eV": 0.91, "polarisation_of_plasmon_and_onset": "along b", "lowest_plasmon_eV": 19.33, "interband_onset_eV": null, "reflectance_percent": {"450 nm": 41, "550 nm": 44, "633 nm": 52, "650 nm": 53}, "permittivity_at_633_nm": {"ε1": -1.1, "ε2": 16}, "dip_in_reflectance": {"wavelength_nm": 490, "reflectance_percent": 40}, "interband_ε2": {"0.5 eV": 71, "0.75 eV": 20, "1 eV": 18, "1.25 eV": 30, "1.5 eV": 27, "2 eV": 15, "3 eV": 13, "5 eV": 8.0}, "plasmonic_quality_−ε1/ε2_at_633_nm": 0.07, "colour_CIELAB": {"L*": 73, "a*": 6, "b*": 5, "C*": 8}, "sunlight_absorbed_by_an_opaque_piece_percent": 49, "daylight_through_a_10_nm_film_percent": 34, "width_of_hyperbolic_range_eV": 0.2, "absorption_of_a_small_sphere_in_water_um2_per_um3": {"400 to 700 nm": 16, "700 to 1350 nm": 5.0}, "mean_interband_ε2_from_800_to_2500_nm": 29}, "ground_state": {"method": "r²SCAN", "program": "dft", "energy_above_hull_meV_per_atom": 83, "magnetic_order": "none"}, "notes_on_the_results": {"notes": ["The free electrons' plasma energy is 1.70 eV (0.9 along a, 2.2 along b and 1.7 along c). The plasmon is given for light polarised along b, where the crystal conducts best. That polarisation's ε₁ first rises through zero at 0.23 eV, but with an ε₂ of 135 that is too damped to count as a plasmon. The lowest zero that is sharp, or has little loss, is the plasmon at 19.33 eV.", "Up to 8 eV, the mean ε₂ of the transitions between bands has a local peak of 33 at 1.4 eV. For light polarised along b, the ε₂ of the transitions between bands is already over 1 at 0.3 eV, the lowest energy that is looked at, so no onset is given. A clear window, in which it stays under 1 just above the plasmon, is looked for only where the plasmon lies under 5 eV.", "At 633 nm, by axis, ε is −6.0 + 17i along a, 6.1 + 12i along b and −3.6 + 19i along c. Depending on the polarisation, it reflects 59% along a, 40% along b and 57% along c, a contrast of 19 points.", "The absorption of a small sphere of it in water has no strong, clear peak between 0.5 and 5 eV, but rises to 55 μm² per μm³ by 5 eV. The sphere's plasmon needs ε₁ near −3.5 and a small ε₂.", "From 0.64 eV to 0.84 eV the crystal is hyperbolic: ε₁ is negative for one polarisation and positive for another, and in both larger in size than ε₂. The loss matters least at 0.76 eV, where ε is 24 + 7.3i along a, −23 + 18i along b and −3.0 + 33i along c. Its lower end is set by the negative ε₁, and just beyond it ε is −43 + 45i along b. Its upper end is set by the negative ε₁, and just beyond it ε is −12 + 12i along b.", "The remaining notes are on the crystal's structure and ground state.", "Another structure of this formula, one from OQMD in space group I4/mmm, lies 69 meV per atom below the crystal."]}, "run_times": {"this_property": ["r²SCAN single point with independent-particle optics (10 atoms, 576 k-points, 288-point k-mesh for the optics, 109 bands, k·p interpolation between the k-points): 2.3 min on 4 vCPUs (Intel Xeon)."]}}